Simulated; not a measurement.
{"series": "Core levels after adsorption of SiH2 on hydroxylated SiO₂", "what_changes": "its form and face", "about": "These values are gathered from the members' own records, and the series may have further members that aren't given here. A pair of members is compared in the methods that have both. The methods disagree on it if two put it in opposite orders, each by more than any stated margin, and it's otherwise too close to tell if one is within that margin. Signs are counted likewise. A percentage is null where the mean size is within the margin. Agreement between methods doesn't show that they're right.", "quantities": [{"quantity": "Si 2p3/2 binding energy from the clean face's vacuum level, in eV", "methods_and_checks": ["Plane-wave PAW DFT in VASP 6.6.1, as the difference of total energies with and without a core hole, corrected on a surface for the hole's periodic images. Each functional takes the same structure, which r²SCAN+rVV10 in our DFT code relaxed, mostly from a learned potential's proposal. Each element's binding energies are tied to one measured line, so the functionals' agreement on their size shows little, and it's their changes between members that test them. The runs have a frozen core, and on our test molecules r²SCAN's 2p shifts of Al, Si, P and S were on average 6 to 7% larger than all-electron PySCF's, by up to 0.6 eV, and some metals' were off by as large a share or more. A small shift whose initial- and final-state parts nearly cancel can be off by a larger one. A member with unlike atoms of an element gives the sort that its note names. Unless the quantity names an element, that atom can be of another element from one member to the next, as the one that binds comes first. Outside metals each face has its own zero, its vacuum level, so a change of binding energy between faces includes that of their potentials, and spectra wouldn't show it as it stands. Members can differ in their site and coverage, and their own records have the known errors."], "members": [{"member": "α-quartz SiO₂(0001) with 9.7 geminal silanols per nm²", "note": "2p3/2 of Si in SiH2, bonded to 2 H, and to O of the surface; its sort is unchecked against measurements", "r²SCAN": 105.7, "HSE06": 105.75, "PBEsol": 105.75}, {"member": "α-cristobalite SiO₂(101) with 4.9 single silanols per nm²", "note": "2p3/2 of Si in SiH2, bonded to 2 H, and to O of the surface; its sort is unchecked against measurements", "r²SCAN": 106.05, "HSE06": 106.11, "PBEsol": 106.12}, {"member": "amorphous SiO₂ with 4.1 OH per nm²", "note": "2p3/2 of Si in SiH2, bonded to 2 H, and to O of the surface; its sort is unchecked against measurements", "r²SCAN": 106.16, "HSE06": 106.2, "PBEsol": 106.19}], "agreement": {"margin": 0.1, "all methods": {"on_each_member's_sign": {"agree": 3, "disagree": 0}, "on_each_pair's_order": {"agree": 2, "disagree": 0, "too_close_to_tell": 1}}, "HSE06 against r²SCAN": {"on_each_member's_sign": {"agree": 3, "disagree": 0}, "on_each_pair's_order": {"agree": 2, "disagree": 0, "too_close_to_tell": 1}, "mean_difference": 0.05, "mean_absolute_difference_as_percent_of_the_mean_size": 0.0, "mean_absolute_difference_in_changes_between_members_as_percent_of_their_mean_size": 4.3}, "PBEsol against r²SCAN": {"on_each_member's_sign": {"agree": 3, "disagree": 0}, "on_each_pair's_order": {"agree": 2, "disagree": 0, "too_close_to_tell": 1}, "mean_difference": 0.05, "mean_absolute_difference_as_percent_of_the_mean_size": 0.0, "mean_absolute_difference_in_changes_between_members_as_percent_of_their_mean_size": 8.7}}}, {"quantity": "shift from free SiH2's Si bonded to 2 H, in eV", "methods_and_checks": ["Plane-wave PAW DFT in VASP 6.6.1, as the difference of total energies with and without a core hole, corrected on a surface for the hole's periodic images. Each functional takes the same structure, which r²SCAN+rVV10 in our DFT code relaxed, mostly from a learned potential's proposal. Each element's binding energies are tied to one measured line, so the functionals' agreement on their size shows little, and it's their changes between members that test them. The runs have a frozen core, and on our test molecules r²SCAN's 2p shifts of Al, Si, P and S were on average 6 to 7% larger than all-electron PySCF's, by up to 0.6 eV, and some metals' were off by as large a share or more. A small shift whose initial- and final-state parts nearly cancel can be off by a larger one. A member with unlike atoms of an element gives the sort that its note names. Unless the quantity names an element, that atom can be of another element from one member to the next, as the one that binds comes first. Outside metals each face has its own zero, its vacuum level, so a change of binding energy between faces includes that of their potentials, and spectra wouldn't show it as it stands. Members can differ in their site and coverage, and their own records have the known errors."], "members": [{"member": "α-quartz SiO₂(0001) with 9.7 geminal silanols per nm²", "note": "2p3/2 of Si in SiH2, bonded to 2 H, and to O of the surface; counted from free SiH2's Si bonded to 2 H; its sort is unchecked against measurements", "r²SCAN": -2.59, "HSE06": -2.56, "PBEsol": -2.67}, {"member": "α-cristobalite SiO₂(101) with 4.9 single silanols per nm²", "note": "2p3/2 of Si in SiH2, bonded to 2 H, and to O of the surface; counted from free SiH2's Si bonded to 2 H; its sort is unchecked against measurements", "r²SCAN": -2.24, "HSE06": -2.2, "PBEsol": -2.3}, {"member": "amorphous SiO₂ with 4.1 OH per nm²", "note": "2p3/2 of Si in SiH2, bonded to 2 H, and to O of the surface; counted from free SiH2's Si bonded to 2 H; its sort is unchecked against measurements", "r²SCAN": -2.13, "HSE06": -2.1, "PBEsol": -2.23}], "agreement": {"margin": 0.1, "all methods": {"on_each_member's_sign": {"agree": 3, "disagree": 0}, "on_each_pair's_order": {"agree": 2, "disagree": 0, "too_close_to_tell": 1}}, "HSE06 against r²SCAN": {"on_each_member's_sign": {"agree": 3, "disagree": 0}, "on_each_pair's_order": {"agree": 2, "disagree": 0, "too_close_to_tell": 1}, "mean_difference": 0.0333, "mean_absolute_difference_as_percent_of_the_mean_size": 1.4, "mean_absolute_difference_in_changes_between_members_as_percent_of_their_mean_size": 2.2}, "PBEsol against r²SCAN": {"on_each_member's_sign": {"agree": 3, "disagree": 0}, "on_each_pair's_order": {"agree": 2, "disagree": 0, "too_close_to_tell": 1}, "mean_difference": -0.08, "mean_absolute_difference_as_percent_of_the_mean_size": 3.4, "mean_absolute_difference_in_changes_between_members_as_percent_of_their_mean_size": 8.7}}}, {"quantity": "shift from the substrate's own line, of a surface atom that the species has changed, in eV", "methods_and_checks": ["Plane-wave PAW DFT in VASP 6.6.1, as the difference of total energies with and without a core hole, corrected on a surface for the hole's periodic images. Each functional takes the same structure, which r²SCAN+rVV10 in our DFT code relaxed, mostly from a learned potential's proposal. Each element's binding energies are tied to one measured line, so the functionals' agreement on their size shows little, and it's their changes between members that test them. The runs have a frozen core, and on our test molecules r²SCAN's 2p shifts of Al, Si, P and S were on average 6 to 7% larger than all-electron PySCF's, by up to 0.6 eV, and some metals' were off by as large a share or more. A small shift whose initial- and final-state parts nearly cancel can be off by a larger one. A member with unlike atoms of an element gives the sort that its note names. Unless the quantity names an element, that atom can be of another element from one member to the next, as the one that binds comes first. Outside metals each face has its own zero, its vacuum level, so a change of binding energy between faces includes that of their potentials, and spectra wouldn't show it as it stands. Members can differ in their site and coverage, and their own records have the known errors."], "members": [{"member": "α-quartz SiO₂(0001) with 9.7 geminal silanols per nm²", "note": "1s of surface O bonded to H and Si, and to Si of the species; its sort is unchecked against measurements", "r²SCAN": 1.09, "HSE06": 1.07, "PBEsol": 1.06}, {"member": "α-cristobalite SiO₂(101) with 4.9 single silanols per nm²", "note": "1s of surface O bonded to H and Si, and to Si of the species; its sort is unchecked against measurements", "r²SCAN": 1.84, "HSE06": 1.82, "PBEsol": 1.79}, {"member": "amorphous SiO₂ with 4.1 OH per nm²", "note": "1s of surface O bonded to H and Si, and to Si of the species; its sort is unchecked against measurements", "r²SCAN": 2.08, "HSE06": 2.06, "PBEsol": 2.05}], "agreement": {"margin": 0.1, "all methods": {"on_each_member's_sign": {"agree": 3, "disagree": 0}, "on_each_pair's_order": {"agree": 3, "disagree": 0}}, "HSE06 against r²SCAN": {"on_each_member's_sign": {"agree": 3, "disagree": 0}, "on_each_pair's_order": {"agree": 3, "disagree": 0}, "mean_difference": -0.02, "mean_absolute_difference_as_percent_of_the_mean_size": 1.2, "mean_absolute_difference_in_changes_between_members_as_percent_of_their_mean_size": 0.0}, "PBEsol against r²SCAN": {"on_each_member's_sign": {"agree": 3, "disagree": 0}, "on_each_pair's_order": {"agree": 3, "disagree": 0}, "mean_difference": -0.0367, "mean_absolute_difference_as_percent_of_the_mean_size": 2.2, "mean_absolute_difference_in_changes_between_members_as_percent_of_their_mean_size": 2.0}}}]}